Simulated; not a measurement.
{"material": "amorphous SiO₂/largely crystalline HfO₂ with an oxide layer of 75% Dy and 25% Sc", "family": "dipole layers between amorphous silica and largely crystalline hafnia", "design": {"dopant": "Sc", "codopant": "Dy", "share": 75}, "added_cations_1e14_per_cm2": {"Dy": 5.44, "Sc": 1.81}, "method": "Learned potentials made this structure. NEP89 quenched the two films, and PET-MAD relaxed them, and then, with every mass set to 25 u, melted the middle of the stack at 5000 K, held it at 3200 K for 4.5 ps, cooled it to 1400 K in 9 ps and then to 100 K, and relaxed it. r²SCAN in our DFT code at 500 eV (PAW, Γ point, dipole correction) then relaxed it for up to 12 steps, towards 0.12 eV/Å. Atoms tagged 0 stayed where the potentials put them, and those tagged 2 moved as one body. The undoped stacks' and crystalline oxides' values were calculated beforehand in our DFT code, with the same PAW files. A threshold shift is the vacuum step of a blank, which is the same stack with a layer of HfO₂, less this stack's. The learned potential is poor for open 4f shells, so it melted Y in place of Dy, and only the DFT relaxation tells the two apart. There Dy is trivalent, with its 4f electrons held in the core, so their levels are left out of the gap.", "check_against_measurements": "This method missed its check: for six elements, differences between mean shifts were 0.32 V off, where 0.25 was allowed and predicting no change gives 0.44. That supports a large change's direction, and not its size. The other quantities are unchecked. Measured with Dy alone, in other stacks: about −0.25 V from a 1 nm cap, of which an unknown share reached the interface (Van Elshocht et al., Journal of Vacuum Science and Technology B 27, 209, 2009). Measured with Sc alone, in other stacks: −0.05 V for a whole film of its oxide, with fixed charge taken out (Adachi et al., ECS Transactions 11(4), 157, 2007).", "limits": "There is no silicon channel, gate metal or fixed charge, and the layer was put at the interface by hand. The potentials have no explicit long-range electrostatics. PET-MAD's energies favour large dipoles more than r²SCAN's do, so it probably exaggerates differences between layers. The slab's free faces can set its gap. The melt's height is fixed by an assumed volume for each oxide, which the added thickness mostly repeats.", "note": "This is one small glass. Its step scatters from glass to glass by 0.6 to 1.2 V, depending on the layer, so only the mean of many is a prediction. A state's shares are as our DFT code divides it among the atoms, and another division would give other shares.", "caution": "Some of these results are doubtful; see the notes after them.", "zero_of_the_shifts": "The blank only adds HfO₂ to HfO₂, which should shift nothing, yet its vacuum step lies 0.26 ± 0.05 V from that of the stack with no layer, for an unknown cause. So the zero of these shifts is unsure by about that much, and those from the blank were mostly more negative than the measured ones.", "threshold_shift_of_all_cells_V": {"mean": -0.432, "standard_error": 0.078, "cells": 127, "mean_from_the_stack_with_no_layer": -0.169}, "r2SCAN": {"vacuum_step_hafnia_less_silica_eV": -1.143, "slab_gap_eV": 4.118, "highest_filled_state_shares": {"O": 0.94, "Si": 0.0, "Hf": 0.03, "Dy": 0.02, "Sc": 0.0}, "lowest_empty_state_shares": {"O": 0.5, "Si": 0.03, "Hf": 0.18, "Dy": 0.09, "Sc": 0.19}, "threshold_shift_V": -0.222, "largest_force_left_eV_per_angstrom": 0.249, "dopants": {"Dy": {"effective_coordination_number": 4.89, "oxygen_bond_angstrom": 2.203, "share_of_its_oxygens_on_Si": 0.58, "share_of_its_oxygens_on_Hf": 0.62}, "Sc": {"effective_coordination_number": 5.16, "oxygen_bond_angstrom": 2.103, "share_of_its_oxygens_on_Si": 0.17, "share_of_its_oxygens_on_Hf": 0.92}}, "Si_O_Si_bridges": 40, "oxygens_on_one_Si": 17, "O_O_bonds": 0}, "structure_from_the_learned_potentials": {"cell_angstrom": [10.5, 10.5, 29.0], "elements": "O O O O O Si Si O Si Si Si Si O O O O O O Si O O O Si O Si Si O Si Si O O O O O O Si O O O O Si O O O O Si Si Si O O O Si Si Si O O O O O O O Si O O O Si O O Si Si O O Hf O O O Hf Hf O O O O Hf O O Hf O O Hf O Hf O O O Hf O O O O O Hf Hf O O O O O O O Hf O O O O O O O Hf Hf Hf Hf O O O O O Hf O O Hf Hf O O Hf Hf O O Hf Hf O Hf Hf O O O Dy O O O Dy Dy O O Dy O O Sc Sc O O Dy O O Dy", "tags": "00011101110100101100001110110011101000110001010010101100001001111000111112211211212111211122221112222112222221121112112221112222221211211211122111111111111111111111", "positions_angstrom": [[0.65, 7.372, 8.658], [7.923, 1.244, 8.886], [8.606, 9.774, 5.873], [3.663, 4.614, 11.022], [4.349, 1.845, 11.42], [7.907, 6.879, 10.004], [7.054, 9.508, 6.316], [6.638, 7.029, 10.951], [8.519, 2.709, 9.235], [2.949, 2.975, 14.7], [3.577, 5.791, 7.248], [2.294, 8.684, 11.323], [9.646, 9.429, 8.181], [1.666, 3.479, 5.321], [8.903, 8.161, 10.155], [0.365, 2.667, 7.42], [9.738, 4.097, 12.178], [1.089, 5.33, 10.714], [6.63, 6.561, 7.051], [2.725, 1.775, 6.943], [2.504, 6.864, 6.649], [7.392, 6.573, 8.496], [3.277, 3.026, 11.517], [4.162, 2.232, 15.516], [5.387, 1.105, 16.063], [6.426, 0.661, 8.624], [5.641, 0.295, 9.958], [8.124, 3.65, 12.208], [10.016, 9.482, 6.613], [9.395, 3.806, 5.549], [10.063, 2.428, 9.681], [8.954, 5.665, 10.366], [5.338, 10.081, 12.56], [0.58, 0.2, 6.43], [6.978, 4.654, 12.703], [1.262, 1.297, 7.433], [8.175, 3.65, 7.862], [7.003, 2.709, 5.622], [7.79, 3.145, 10.665], [6.644, 0.108, 15.461], [0.353, 3.848, 6.273], [1.536, 0.612, 8.861], [5.041, 6.431, 7.34], [0.47, 0.885, 11.561], [3.737, 4.37, 6.503], [3.2, 2.579, 19.07], [5.783, 1.675, 5.932], [3.136, 2.977, 5.938], [8.319, 2.639, 13.511], [4.432, 2.27, 5.204], [3.339, 9.849, 10.89], [7.929, 3.869, 6.275], [2.578, 5.698, 10.253], [0.874, 1.567, 10.173], [6.676, 9.743, 7.889], [6.801, 7.912, 6.146], [5.627, 1.62, 7.566], [6.175, 0.134, 5.49], [3.114, 3.29, 13.106], [0.434, 5.36, 6.89], [0.163, 8.031, 6.196], [10.278, 8.532, 9.399], [0.873, 8.923, 10.532], [2.745, 4.453, 15.369], [2.981, 7.177, 10.858], [0.928, 6.899, 7.102], [2.892, 5.455, 8.68], [7.207, 5.324, 6.164], [4.686, 0.223, 11.26], [10.149, 5.523, 11.469], [2.031, 2.67, 10.567], [1.877, 9.282, 17.903], [1.204, 5.496, 16.273], [1.522, 0.123, 21.783], [10.266, 8.228, 23.793], [6.708, 6.575, 20.05], [6.823, 7.675, 18.013], [3.269, 1.539, 22.266], [10.301, 9.302, 19.4], [10.062, 4.675, 15.392], [6.771, 0.169, 23.737], [6.754, 1.152, 20.132], [10.267, 6.788, 22.269], [9.339, 10.192, 14.099], [1.037, 4.191, 17.778], [8.504, 5.346, 19.62], [5.018, 7.902, 21.979], [0.12, 9.939, 16.336], [8.665, 0.123, 16.006], [6.984, 9.21, 19.516], [5.019, 9.376, 23.368], [8.53, 5.374, 21.783], [3.268, 0.17, 23.739], [8.515, 7.9, 21.981], [8.488, 3.506, 15.605], [9.6, 1.951, 15.792], [8.609, 1.113, 18.054], [6.765, 8.228, 23.796], [5.018, 2.654, 21.976], [6.77, 5.418, 23.738], [5.019, 4.125, 23.366], [1.211, 5.245, 19.647], [10.188, 6.491, 20.253], [10.271, 5.419, 23.743], [3.269, 5.42, 23.741], [3.269, 8.23, 23.793], [8.53, 0.122, 21.783], [1.521, 5.372, 21.784], [10.271, 0.168, 23.741], [10.318, 8.244, 17.541], [6.599, 2.464, 16.132], [8.519, 2.651, 21.981], [3.242, 9.31, 19.984], [10.39, 1.285, 20.054], [3.288, 6.408, 19.95], [1.518, 7.901, 21.982], [4.571, 3.295, 18.539], [3.159, 7.771, 18.424], [3.267, 6.79, 22.268], [6.766, 6.789, 22.269], [1.519, 9.375, 23.368], [4.196, 10.319, 15.652], [10.062, 3.994, 19.838], [6.841, 4.085, 19.833], [5.023, 0.126, 21.782], [10.27, 2.978, 23.79], [8.519, 9.374, 23.368], [6.767, 2.98, 23.792], [1.521, 2.651, 21.979], [1.521, 4.124, 23.368], [1.555, 10.439, 19.663], [3.271, 2.979, 23.792], [3.483, 1.318, 20.098], [5.112, 5.095, 19.665], [6.768, 1.541, 22.267], [2.645, 3.807, 19.92], [5.269, 0.843, 17.759], [8.522, 4.124, 23.367], [5.144, 10.23, 19.582], [4.83, 6.83, 13.942], [8.582, 10.426, 19.671], [10.27, 1.538, 22.266], [5.02, 5.375, 21.782], [5.44, 5.93, 17.886], [2.043, 1.655, 18.187], [0.08, 8.307, 13.807], [8.386, 9.028, 17.26], [6.198, 7.602, 16.072], [8.661, 6.69, 18.102], [5.404, 9.001, 14.414], [6.747, 2.514, 18.356], [1.978, 8.706, 12.904], [1.68, 1.928, 14.76], [2.199, 0.372, 16.292], [3.122, 6.898, 16.552], [1.192, 6.709, 18.161], [4.77, 6.172, 15.868], [10.192, 2.701, 18.365], [8.528, 3.816, 17.657], [0.311, 7.305, 15.759], [5.364, 5.899, 12.117], [10.175, 6.7, 12.535], [4.947, 8.63, 18.274], [10.289, 1.59, 13.45]]}, "structure_after_r2SCAN": {"cell_angstrom": [10.5, 10.5, 29.0], "elements": "O O O O O Si Si O Si Si Si Si O O O O O O Si O O O Si O Si Si O Si Si O O O O O O Si O O O O Si O O O O Si Si Si O O O Si Si Si O O O O O O O Si O O O Si O O Si Si O O Hf O O O Hf Hf O O O O Hf O O Hf O O Hf O Hf O O O Hf O O O O O Hf Hf O O O O O O O Hf O O O O O O O Hf Hf Hf Hf O O O O O Hf O O Hf Hf O O Hf Hf O O Hf Hf O Hf Hf O O O Dy O O O Dy Dy O O Dy O O Sc Sc O O Dy O O Dy", "tags": "00011101110100101100001110110011101000110001010010101100001001111000111112211211212111211122221112222112222221121112112221112222221211211211122111111111111111111111", "positions_angstrom": [[0.65, 7.372, 8.658], [7.923, 1.244, 8.886], [8.606, 9.774, 5.873], [3.684, 4.58, 10.957], [4.292, 1.842, 11.367], [7.952, 6.808, 9.99], [7.054, 9.508, 6.316], [6.731, 6.878, 11.006], [8.497, 2.716, 9.207], [2.956, 2.747, 14.437], [3.577, 5.791, 7.248], [2.251, 8.694, 11.298], [9.646, 9.429, 8.181], [1.666, 3.479, 5.321], [8.889, 8.117, 10.134], [0.365, 2.667, 7.42], [9.788, 3.947, 12.024], [1.13, 5.242, 10.674], [6.63, 6.561, 7.051], [2.725, 1.775, 6.943], [2.504, 6.864, 6.649], [7.392, 6.573, 8.496], [3.184, 2.998, 11.334], [4.354, 2.072, 14.878], [5.265, 0.741, 15.53], [6.426, 0.661, 8.624], [5.596, 0.313, 9.918], [8.196, 3.504, 12.119], [10.016, 9.482, 6.613], [9.395, 3.806, 5.549], [10.012, 2.396, 9.704], [9.016, 5.585, 10.237], [5.267, 9.99, 12.423], [0.58, 0.2, 6.43], [7.221, 4.486, 12.971], [1.262, 1.297, 7.433], [8.175, 3.65, 7.862], [7.003, 2.709, 5.622], [7.682, 3.229, 10.581], [6.428, -0.4, 15.028], [0.353, 3.848, 6.273], [1.536, 0.612, 8.861], [5.041, 6.431, 7.34], [0.719, 0.909, 11.502], [3.737, 4.37, 6.503], [2.975, 2.231, 18.495], [5.783, 1.675, 5.932], [3.136, 2.977, 5.938], [8.324, 2.3, 13.19], [4.432, 2.27, 5.204], [3.251, 9.87, 10.801], [7.929, 3.869, 6.275], [2.592, 5.706, 10.244], [0.9, 1.595, 10.092], [6.676, 9.743, 7.889], [6.801, 7.912, 6.146], [5.627, 1.62, 7.566], [6.175, 0.134, 5.49], [2.736, 3.152, 12.868], [0.434, 5.36, 6.89], [0.163, 8.031, 6.196], [10.261, 8.521, 9.394], [0.788, 8.918, 10.582], [2.817, 4.217, 15.151], [2.898, 7.21, 10.792], [0.928, 6.899, 7.102], [2.892, 5.455, 8.68], [7.207, 5.324, 6.164], [4.611, 0.21, 11.186], [10.176, 5.411, 11.37], [2.061, 2.739, 10.237], [1.595, 8.908, 17.432], [1.069, 5.244, 15.807], [1.276, -0.242, 21.218], [10.02, 7.863, 23.228], [6.462, 6.219, 19.469], [6.534, 7.374, 17.56], [3.023, 1.174, 21.702], [10.057, 8.937, 18.96], [10.026, 4.308, 14.876], [6.524, -0.195, 23.173], [6.514, 0.818, 19.58], [10.021, 6.423, 21.705], [9.254, 10.206, 13.712], [0.862, 3.869, 17.258], [8.242, 4.985, 19.046], [4.771, 7.538, 21.414], [-0.2, 9.533, 15.844], [8.39, -0.014, 15.58], [6.657, 8.852, 19.115], [4.772, 9.011, 22.803], [8.283, 5.009, 21.219], [3.022, -0.195, 23.174], [8.269, 7.535, 21.417], [8.342, 3.327, 15.16], [9.508, 1.778, 15.55], [8.401, 0.867, 17.608], [6.518, 7.864, 23.231], [4.772, 2.289, 21.411], [6.524, 5.054, 23.174], [4.772, 3.76, 22.802], [0.971, 4.885, 19.118], [9.94, 6.139, 19.669], [10.025, 5.054, 23.178], [3.022, 5.056, 23.176], [3.023, 7.865, 23.229], [8.283, -0.242, 21.219], [1.274, 5.008, 21.219], [10.024, -0.197, 23.176], [9.996, 7.868, 17.118], [6.713, 1.898, 15.615], [8.273, 2.286, 21.416], [3.014, 8.963, 19.451], [10.187, 0.939, 19.496], [3.031, 6.094, 19.473], [1.272, 7.536, 21.418], [4.337, 2.924, 17.906], [2.96, 7.442, 17.931], [3.021, 6.425, 21.704], [6.52, 6.425, 21.705], [1.273, 9.01, 22.804], [3.951, 10.134, 15.151], [9.83, 3.638, 19.28], [6.536, 3.76, 19.299], [4.777, -0.238, 21.218], [10.024, 2.614, 23.226], [8.273, 9.009, 22.804], [6.521, 2.615, 23.227], [1.275, 2.286, 21.414], [1.275, 3.76, 22.803], [1.283, 10.081, 19.145], [3.025, 2.614, 23.228], [3.264, 0.992, 19.54], [4.757, 4.676, 19.144], [6.522, 1.176, 21.703], [2.544, 3.513, 19.373], [5.104, 0.54, 17.219], [8.276, 3.76, 22.803], [4.89, 9.921, 19.048], [4.634, 6.433, 13.506], [8.3, 10.026, 19.092], [10.024, 1.173, 21.702], [4.774, 5.01, 21.217], [4.934, 5.71, 17.455], [1.808, 1.307, 17.654], [-0.066, 8.292, 13.6], [8.111, 8.874, 16.99], [6.004, 7.186, 15.612], [8.404, 6.416, 17.561], [5.073, 8.617, 14.05], [6.538, 2.181, 17.848], [1.987, 8.687, 12.905], [1.708, 1.73, 14.672], [1.941, -0.1, 15.839], [2.853, 6.784, 15.932], [1.022, 6.36, 17.66], [4.445, 5.811, 15.43], [10.0, 2.341, 17.792], [8.244, 3.64, 17.178], [0.016, 6.97, 15.358], [5.576, 5.468, 11.967], [10.149, 6.586, 12.419], [4.69, 8.405, 17.665], [10.37, 1.568, 13.315]]}, "notes_on_the_results": {"known_limit": "Where our DFT code holds a lanthanide's 4f shell in the core, it uses pslibrary's PAW files with an added f projector. That projector was set by agreement with VASP, so a repeat in VASP isn't wholly independent. "}, "run_times": ["melt and quench of 2 cells with the learned potential PET-MAD, 64 runs (164 atoms): 2,870 to 5,125 s each on 4 vCPUs (AMD EPYC).", "r²SCAN relaxation in our DFT code, 128 runs (164 atoms): 122 to 1,159 s each on 16 vCPUs (AMD EPYC, Intel Xeon).", "HSE06 single point in our DFT code, 4 runs (164 atoms): 461 to 818 s each on 16 vCPUs (AMD EPYC, Intel Xeon)."]}